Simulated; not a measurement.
{"material": "amorphous Al₆₆Y₃₄ oxide", "nominal_atomic_percent": {"Al": 26.4, "O": 60.0, "Y": 13.6}, "how_its_cells_were_made": "The learned potential PET-MAD-S 1.6 cooled 6 melts of about 100 atoms (starting temperature 3400 to 4100 K) at 76 to 91 K/ps, with its pressure corrected to DFT's, to 45% of their starting temperature, and then to 300 K in a few ps. VASP, in r²SCAN+rVV10 without spin, then relaxed each glass's atoms and volume at 0 K. Springs kept the hot anions from pairing. So fast a quench leaves more disorder than a real glass has, and the composition may really crystallise or unmix.", "cell": "Number 5 of 6. One cell's values scatter about the glass's.", "atoms_in_the_cell": {"Al": 26, "O": 60, "Y": 14}, "structure": {"method": "A learned potential's quench, last relaxed in r²SCAN+rVV10 by our DFT code.", "cubic_cell_side_angstrom": 10.694, "positions_angstrom": {"Al": [[1.55, 3.67, 2.21], [2.24, 2.2, 10.02], [6.23, 3.18, 1.0], [8.92, 4.41, 1.94], [1.4, 7.46, 10.6], [10.6, 0.17, 9.0], [0.13, 3.34, 8.14], [2.99, 3.91, 6.81], [7.7, 9.9, 10.18], [0.49, 0.87, 3.69], [2.1, 5.07, 10.27], [3.89, 5.06, 1.6], [5.22, 4.79, 9.38], [5.89, 10.66, 1.81], [8.25, 4.65, 7.71], [3.06, 10.52, 9.16], [2.6, 6.91, 6.02], [4.06, 7.52, 8.97], [9.87, 10.15, 6.03], [5.75, 0.25, 4.95], [7.42, 5.43, 4.45], [8.1, 1.93, 6.09], [9.48, 5.64, 10.05], [7.13, 7.06, 8.99], [6.8, 9.95, 7.18], [1.2, 8.84, 7.93]], "O": [[10.36, 9.7, 7.65], [10.11, 1.73, 8.39], [8.06, 3.0, 1.13], [9.67, 8.53, 2.26], [10.02, 4.5, 7.01], [3.98, 2.69, 5.98], [0.43, 6.02, 10.29], [9.3, 4.02, 9.31], [7.47, 8.19, 10.36], [5.38, 0.33, 6.77], [5.7, 5.25, 4.89], [0.86, 8.82, 9.66], [9.36, 2.34, 4.99], [1.63, 10.5, 2.81], [5.59, 2.03, 2.18], [7.96, 4.17, 3.42], [0.55, 0.25, 5.33], [9.4, 10.6, 10.25], [6.86, 8.21, 7.66], [10.52, 3.99, 2.51], [1.45, 0.56, 9.85], [1.62, 8.14, 1.5], [6.0, 8.87, 2.18], [1.46, 3.66, 9.34], [9.77, 0.6, 2.72], [1.45, 2.36, 3.77], [8.26, 0.15, 6.29], [1.91, 2.39, 1.02], [7.91, 5.72, 6.13], [2.4, 5.18, 5.81], [2.62, 7.79, 4.47], [1.2, 7.45, 6.96], [4.24, 4.21, 8.01], [6.11, 3.14, 9.92], [2.67, 6.68, 9.64], [2.35, 10.13, 7.57], [3.37, 3.76, 2.83], [3.96, 9.13, 9.52], [7.13, 0.37, 0.66], [6.75, 5.29, 8.45], [4.26, 6.76, 1.9], [3.99, 7.26, 7.15], [5.4, 6.65, 9.77], [6.78, 0.16, 3.42], [9.63, 8.65, 5.14], [7.32, 6.93, 3.61], [10.49, 6.02, 4.64], [1.49, 2.87, 6.87], [8.87, 6.51, 8.63], [4.18, 10.51, 1.39], [7.17, 0.11, 8.73], [5.72, 4.7, 1.68], [6.61, 1.99, 5.09], [3.83, 4.46, 10.55], [8.53, 5.71, 0.84], [7.63, 2.88, 7.5], [6.35, 9.23, 5.37], [2.03, 5.19, 1.37], [3.64, 1.51, 9.14], [4.09, 0.44, 4.33]], "Y": [[5.87, 7.17, 5.99], [0.25, 3.93, 5.02], [2.61, 0.91, 5.95], [6.43, 6.9, 1.39], [5.08, 3.42, 4.16], [0.51, 7.65, 3.52], [3.6, 8.66, 2.55], [3.27, 1.38, 2.45], [8.24, 2.04, 9.72], [8.08, 1.87, 3.12], [0.16, 9.95, 1.2], [5.37, 2.23, 7.86], [7.94, 8.98, 3.56], [9.79, 6.85, 6.53]]}}, "density": {"method": "The volume that VASP's r²SCAN+rVV10 gave after the learned potential's quench.", "known_error": "It was 4% from the measured density (root mean square) in 45 oxide glasses and dense films.", "g_per_cm3": 3.95}, "thermal_conductivity": {"method": "Calculated by the harmonic theory of Allen and Feldman, in r²SCAN+rVV10 without spin, by our plane-wave PAW DFT code. That relaxed the cell's atoms again at its volume, to 0.003 eV/Å, and found its force constants by perturbation theory, at 500 eV and Γ. They were interpolated to 4×4×4 wavevectors, with the long-ranged forces of the Born charges. A mode's diffusivity sums its couplings to the others by the heat flux, and we gave that sum's delta function a Gaussian's standard deviation of 1.3 meV, which is four spacings of the lower half of the modes. The modes have Bose–Einstein statistics, and the structure is frozen at every temperature. Anharmonicity, the long free paths of sound waves, any electrons' heat and a film's interfaces are left out.", "known_error": "It usually reads low, and it failed its check on films. For about 55 bulk oxide glasses at room temperature, it gave a median 0.8 of the measured value, and 0.65 to 1.1 for eight in ten. About a quarter of those were measured as diffusivities, which we multiplied by our own heat capacities. For 19 oxide and nitride films the median was 0.8 too, but that range was 0.5 to 1.6, and it predicted the changes between one laboratory's films no better than assuming none. In–Zn and In–Ga–Zn oxides read 0.45 to 0.75, and no oxide of Hf or Zr could be checked. Other temperatures are nearly unchecked, and the cold values can be much lower still, as Si₃N₄'s was at 100 K.", "at_300_k_w_per_m_k": 1.01, "along_x_y_and_z_at_300_k_w_per_m_k": [1.03, 1.07, 0.947], "by_temperature_w_per_m_k": {"100 K": 0.439, "150 K": 0.65, "200 K": 0.81, "250 K": 0.928, "300 K": 1.01, "400 K": 1.13, "500 K": 1.19, "600 K": 1.23}}, "dielectric_response": {"method": "Perturbation theory in r²SCAN+rVV10 by our DFT code, on a shifted 2×2×2 mesh, with the ions' part from the harmonic modes at Γ. One soft mode can dominate that part in a cell.", "known_error": "These weren't themselves checked against measurements. In 356 oxide cells both constants were a median 2% above those of a method in VASP, whose static constant erred by about 25% against measured oxides. That one was 1.6 to 1.8 times too high for five of nine films with much La or Zr, and only 0.4 to 0.6 of the four highest measured constants, those of Nb₂O₅, SrTa₂O₆, LaLuO₃ and a bismuth borate.", "electronic_dielectric_constant": 3.2, "static_dielectric_constant": 11.0, "mean_born_charges_e": {"Al": 2.73, "O": -2.03, "Y": 3.62}}, "run_times": ["r²SCAN+rVV10 relaxation, perturbation theory with a field and Allen–Feldman sums in our DFT code (100 atoms): 458 s on 16 vCPUs (AMD EPYC)."]}